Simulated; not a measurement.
{"formula": "Sr8Rh5", "space_group": "Pm-3m", "property": "electric field gradients and quadrupole couplings", "method": {"name": "r²SCAN", "program": "dft", "known_error": "In our tests on 74 crystals, 83 quadrupole couplings of various elements lay typically 10% from the measured ones, and within 25% four times in five, though small ones can be far off."}, "notes": ["The gradients are for atoms at rest. Vzz is the tensor's principal value of largest size. A coupling is the size of eQVzz/h, for the isotope's tabulated quadrupole moment Q (Stone, IAEA, INDC(NDS)-0833, 2021). A site's number counts its element's sites in the structure's order."], "caution": "Some of these results are doubtful; see the notes after them.", "values": {"sites": {"Sr": {"Vzz_1e21_V_per_m2": -3.99, "asymmetry": 0.0, "Vzz_axis": "along ⟨111⟩ (towards a neighbouring Rh)", "isotope": "87Sr", "quadrupole_coupling_size_MHz": 29.4, "highest_NQR_line_MHz": 4.9}, "Rh1": {"Vzz_1e21_V_per_m2": 0.0}, "Rh2": {"Vzz_1e21_V_per_m2": 0.0}, "Rh3": {"Vzz_1e21_V_per_m2": -4.09, "asymmetry": 0.0}}}, "structure": {"cell": {"a": 7.251}, "sites": [["Sr", "8g", 0.2517, 0.2517, 0.2517], ["Rh", "1a", 0, 0, 0], ["Rh", "1b", 0.5, 0.5, 0.5], ["Rh", "3c", 0, 0.5, 0.5]], "relaxed_in": "r²SCAN", "starting_structure": "a calculated one from the Materials Project"}, "ground_state": {"method": "r²SCAN", "program": "dft", "energy_above_hull_meV_per_atom": 113, "magnetic_order": "none"}, "notes_on_the_results": {"notes": ["Among the atoms of Sr, Vzz lies along 4 different directions.", "At Rh3, a coarser mesh of k-points may change the gradient by up to a quarter, or by 0.04 × 10²¹ V/m² where it is small."]}, "run_times": {"this_property": ["r²SCAN single point with electric field gradients, 2 runs (13 atoms): 14 s (256 k-points) and 19 s (500 k-points) on 4 vCPUs (AMD EPYC)."]}}